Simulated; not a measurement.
{"formula": "ScTaP", "space_group": "Pnma", "property": "optical response and colour of a metal", "method": {"name": "r²SCAN", "program": "dft", "known_error": "In our tests on 21 metals, its reflectance near 633 nm missed the measured one by 4 percentage points in the median, but by 19 to 28 in copper, TiN and AuAl₂, and in an earlier test by 38 in VN."}, "notes": ["The spectrum is that of independent particles, without local fields or spin–orbit coupling. The free electrons' damping isn't calculated, but taken as 0.1 eV. The transitions between bands are smeared by 0.1 eV, and their lifetimes, which would smooth peaks and dips, are left out.", "A reflectance is a flat surface's at normal incidence, and the colour is that of its mirror reflection in daylight. They and ε are means over polarisations. The film is free-standing and has that mean ε, and the sunlight is AM1.5G. The sphere is far smaller than the wavelength, and a value for a range is a mean over photon energy.", "The lowest plasmon is taken as the first energy at which ε₁ rises through zero with an ε₂ under 2, or under 5 if that zero is sharp. The strongest peak of energy loss can lie far higher. Over 8 eV ε₁ often grazes zero, so the plasmon can be many eV wide, and another zero could have counted. Its energy hasn't been tested against measurement."], "structure": {"cell": {"a": 6.903, "b": 3.567, "c": 8.253}, "sites": [["Sc", "4c", 0.0354, 0.25, 0.1639], ["Ta", "4c", 0.135, 0.25, 0.5565], ["P", "4c", 0.2614, 0.25, 0.8557]], "relaxed_in": "r²SCAN", "starting_structure": "a calculated one from the Alexandria database"}, "values": {"unscreened_plasma_energy_of_free_electrons_eV": 3.03, "least_unscreened_plasma_energy_over_polarisations_eV": 2.15, "polarisation_of_plasmon_and_onset": "along b", "lowest_plasmon_eV": 19.27, "interband_onset_eV": null, "reflectance_percent": {"450 nm": 46, "550 nm": 49, "633 nm": 54, "650 nm": 54}, "permittivity_at_633_nm": {"ε1": 4.0, "ε2": 23}, "interband_ε2": {"0.5 eV": 23, "0.75 eV": 30, "1 eV": 26, "1.25 eV": 24, "1.5 eV": 22, "2 eV": 22, "3 eV": 12, "5 eV": 9.3}, "colour_CIELAB": {"L*": 76, "a*": 1, "b*": 5, "C*": 5}, "sunlight_absorbed_by_an_opaque_piece_percent": 49, "daylight_through_a_10_nm_film_percent": 24, "width_of_hyperbolic_range_eV": 0.0, "absorption_of_a_small_sphere_in_water_um2_per_um3": {"400 to 700 nm": 14, "700 to 1350 nm": 4.4}, "mean_interband_ε2_from_800_to_2500_nm": 26}, "ground_state": {"method": "r²SCAN", "program": "dft", "energy_above_hull_meV_per_atom": 47, "magnetic_order": "none"}, "notes_on_the_results": {"notes": ["The free electrons' plasma energy is 3.03 eV (2.2 along a, 3.5 along b and 3.3 along c). The plasmon is given for light polarised along b, where the crystal conducts best. That polarisation's ε₁ first rises through zero at 0.65 eV, but with an ε₂ of 22 that is too damped to count as a plasmon. The lowest zero that is sharp, or has little loss, is the plasmon at 19.27 eV.", "Up to 8 eV, the mean ε₂ of the transitions between bands has a local peak of 30 at 0.8 eV. For light polarised along b, the ε₂ of the transitions between bands is already over 1 at 0.3 eV, the lowest energy that is looked at, so no onset is given. A clear window, in which it stays under 1 just above the plasmon, is looked for only where the plasmon lies under 5 eV.", "At 633 nm, depending on the polarisation, it reflects 55% along a, 52% along b and 54% along c, a contrast of 3 points.", "The absorption of a small sphere of it in water has no strong, clear peak between 0.5 and 5 eV, but rises to 49 μm² per μm³ by 5 eV. The sphere's plasmon needs ε₁ near −3.5 and a small ε₂.", "From 4.61 eV to 7.31 eV, ε₁ is negative for one polarisation and positive for another, and that is the widest of several such stretches. But to count as hyperbolic it has to be larger in size than ε₂ in both, and no such range is 0.05 eV wide. Within that stretch it comes nearest at 5.97 eV, where ε is −1.7 + 8.1i along a, −0.22 + 9.4i along b and 2.0 + 9.7i along c."]}, "run_times": {"this_property": ["r²SCAN single point with independent-particle optics (12 atoms, 288 k-points, 144-point k-mesh for the optics, 161 bands, k·p interpolation between the k-points): 1.8 min on 4 vCPUs (AMD EPYC)."]}}